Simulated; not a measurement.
{"formula": "Nb7Ir6", "space_group": "R-3m", "property": "electric field gradients and quadrupole couplings", "method": {"name": "r²SCAN", "program": "dft", "known_error": "These runs use's own PAW data, which differ from the ground state's."}, "notes": ["The gradients are for atoms at rest. Vzz is the tensor's principal value of largest size. A coupling is the size of eQVzz/h, for the isotope's tabulated quadrupole moment Q (Stone, IAEA, INDC(NDS)-0833, 2021). A site's number counts its element's sites in the structure's order.", "Spin–orbit coupling is left out, which can move the gradients at and beside Ir. In our tests it moved some heavy elements' by next to nothing, and Bi's in Bi₂Se₃ by over half."], "structure": {"cell": {"a": 5.275, "c": 26.655}, "sites": [["Nb", "3a", 0, 0, 0], ["Nb", "6c", 0, 0, 0.166], ["Nb", "6c", 0, 0, 0.3481], ["Nb", "6c", 0, 0, 0.4512], ["Ir", "18h", 0.1638, 0.8362, 0.7457]], "relaxed_in": "r²SCAN", "starting_structure": "a guess, made by putting other elements into another crystal's structure, and relaxing or resizing it with learned potentials"}, "values": {"sites": {"Nb1": {"Vzz_1e21_V_per_m2": -7.13, "asymmetry": 0.0, "isotope": "93Nb", "quadrupole_coupling_size_MHz": 55.2, "highest_NQR_line_MHz": 9.2}, "Nb2": {"Vzz_1e21_V_per_m2": -7.94, "asymmetry": 0.0, "isotope": "93Nb", "quadrupole_coupling_size_MHz": 61.4, "highest_NQR_line_MHz": 10.2}, "Nb3": {"Vzz_1e21_V_per_m2": -3.37, "asymmetry": 0.0, "isotope": "93Nb", "quadrupole_coupling_size_MHz": 26.1, "highest_NQR_line_MHz": 4.35}, "Nb4": {"Vzz_1e21_V_per_m2": 10.5, "asymmetry": 0.0, "isotope": "93Nb", "quadrupole_coupling_size_MHz": 81.2, "highest_NQR_line_MHz": 13.5}, "Ir": {"Vzz_1e21_V_per_m2": -17.7, "asymmetry": 0.53, "Vzz_axis": "at 30° to its shortest bond (to Ir)", "isotope": "191Ir", "quadrupole_coupling_size_MHz": 348, "highest_NQR_line_MHz": 182}}}, "ground_state": {"method": "r²SCAN", "program": "dft", "energy_above_hull_meV_per_atom": 31, "magnetic_order": "none"}, "notes_on_the_results": {"notes": ["By Löwdin's projections in the DFT code, Ir's d orbitals hold 7.87 electrons, and dxy + dx²−y² − (dxz + dyz)/2 − dz² is +0.08, with z along the axis of Vzz. These counts move charge from anions to cations, so they compare only between sites with like neighbours, and to about 0.03 electron. A positive imbalance makes Vzz more positive, but uneven p orbitals, which aren't counted, often outweigh it.", "The gradient at Ir is less sure than the known error says.", "At Nb1, Nb2, Nb3 and Nb4, a coarser mesh of k-points may change the gradient by up to a quarter, or by 0.04 × 10²¹ V/m² where it is small."]}, "run_times": {"this_property": ["r²SCAN single point with electric field gradients (13 atoms, 864 k-points): 97 s on 4 vCPUs (Intel Xeon).", "r²SCAN single point with electric field gradients on a coarser k-mesh as a check (13 atoms, 500 k-points): 91 s on 4 vCPUs (Intel Xeon).", "r²SCAN single point (13 atoms, 500 k-points): 57 s on 4 vCPUs (Intel Xeon).", "Together these used 16 vCPU-minutes."]}}